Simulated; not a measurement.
{"what": "Modifying a surface, as before an etch: N replaced by 3 Br, on a rearranged form of bare β-Si₃N₄(0001)", "coverage": "1 exchange in the cell, which is 0.7 per nm², or 1/3 for each (1×1) cell of the unreconstructed face", "series": "The coverage changes, through 1, 2, 3, 4 and 6 in the cell.", "method": "Plane-wave PAW DFT in our DFT code, with a smooth cutoff centred on 570 eV, a Γ-centred 2×2 mesh, a dipole correction, and Gaussian smearing of 0.02 eV, extrapolated to zero. Slabs and gases were relaxed in r²SCAN+rVV10. RPBE, rev-vdW-DF2 and HSE06 are single points on the r²SCAN+rVV10 structures and lattice, and of those only rev-vdW-DF2 has dispersion. The cell keeps the untreated lattice, so a modified layer can be strained. Energies have no zero-point, thermal or spin–orbit terms, and none is a barrier. Each slab's energy had a search for lower electronic states, spin-polarised ones included (a lighter one in HSE06). Each gas is the lowest of a few shapes, in each functional's own lowest spin, which needn't be the measured ground state.", "starting_surface": "H₁₈N₆₀Si₄₅, over 149.9 Å². The slab was cut from the bulk crystal, with five atomic planes. Its lowest layers are held at the bulk's places, and their cut bonds are capped with H. Its top was annealed with the learned potential PET-MAD-S 1.6, and r²SCAN+rVV10 then chose among several forms. This is the cleaved face, whose threefold Si and twofold N atoms have states in the gap. The crystal's own narrow channels run straight through the slab, to its held back. All that, and any count in its name, describes the surface as it was first made. A further search with nothing added, on learned potentials and then in DFT, found a rearranged form, which is the start here. Its energy against the first, in eV a cell, is -1.51 in r²SCAN+rVV10, -1.93 in RPBE and -1.71 in rev-vdW-DF2. Back bonds broken: 3 Si–N. New ones: 9 Si–N. Pairs of tetrahedra that share an edge, which may be unusually reactive: 9, against 0 at first. Atoms other than H, N, O, S and halogens that lie over 1.2 Å from the first places that they best match: 3 Si (up to 2.2 Å). A real surface needn't have this form.", "search": "Basin hopping with short anneals, on the learned potentials PET-MAD-XS and PET-MAD-S (1.6), which have no spin, tried 4,598 structures, with the added atoms on the surface, in its bonds and beneath it. The lowest from a search that began on the surface as it was first made was a start and a candidate too. The lowest structures at a neighbouring coverage (after a further search) and with other added elements were also tried here, first on a learned potential. The structure shown was missed by this coverage's own search, and made from the lowest with another element in the added one's place. The surface's own atoms could move, but none was added or lost beyond the exchange, which fixes only the net composition. A structure didn't count if a molecule had come off, if two like added atoms had bonded, if one lay among the held atoms, or if it stood over 6 Å above the starting top. DFT calculated 19 of them and relaxed 12, with PET-MAD-S choosing the optimiser's steps. The lowest in this cell needn't be the real surface's form, nor one that it can reach.", "known_errors": "This surface's values haven't been checked against measurements. On elemental metals, r²SCAN+rVV10 overbound 14 measured adatoms by a mean 12% of their bonds (0.41 eV), and RPBE erred by 5%. Against nine measured enthalpies of reactions among main-group gases, the bare electronic energies were off by a mean 2% (0.16 eV) in r²SCAN+rVV10, 8% in RPBE, 5% in rev-vdW-DF2 and 2% in HSE06. Against four of tungsten's fluorides, which also lack spin–orbit coupling, r²SCAN+rVV10 overbound by a mean 7% (0.9 eV). Removal energies haven't been checked against measurements, and aren't etch rates. They can jump by several eV between coverages, with how well the hole heals. Of about 1,600 whose remaining atoms another calculation also reached, a fifth were over 10% lower with the rest in its lowest known form. RPBE's removal energies can be far below the others'. In one test each on Si, TiN and HfO₂, relaxing the slabs in RPBE at its own volume raised them by 1, 5 and 19% (up to 0.65 eV), which closed under a fifth of that difference. A second search, twice as hard and from another seed, ended over 0.05 eV a cell above or below the first in 3 of 78 plain overlayers, and in 33 of 76 rebuilt layers. Those 33 differed by a median 3% of the mean reaction energy (0.04 eV), and four by over 10%. On the same structures and one k-point, VASP differed from our DFT code by a mean 0.7% in both 173 reaction energies (0.01 eV) and 100 removal energies (0.03 eV). Lower structures can still have been missed. A rebuilt layer's shift of levels depends on the structure that its search ended in, which all the methods share. In 76 such layers a second search moved it by a mean 22% (0.24 eV) in r²SCAN+rVV10, and by up to 2 eV, with a change of sign. It moved 78 plain overlayers' shifts by a mean 4%, and seven of those by 0.05 to 0.5 eV.", "lowest_structure_in_r²SCAN+rVV10": "Back bonds broken in the cell, besides those of the atoms that were exchanged: 2. Added atoms that lie beneath a neighbour: 0. Atoms other than H, N, O, S and halogens that lie over 1.2 Å from the starting places that they best match: 1 Si (up to 1.5 Å). New bonds among the surface's own atoms: 1 Si–N.", "reaction_energies_eV (negative is downhill)": [{"reaction": "N(surface) + 3 HBr(g) → 3 Br(surface) + NH₃(g)", "mean_from_the_starting_surface": {"r²SCAN+rVV10": -6.45, "RPBE": -5.05, "rev-vdW-DF2": -5.75, "HSE06": -6.01}, "methods_on_its_sign": "they agree"}, {"reaction": "N(surface) + 3/2 Br₂(g) → 3 Br(surface) + 1/2 N₂(g)", "mean_from_the_starting_surface": {"r²SCAN+rVV10": -7.03, "RPBE": -5.67, "rev-vdW-DF2": -6.24, "HSE06": -6.53}, "methods_on_its_sign": "they agree"}], "the_modified_layer": {"about": "All in r²SCAN+rVV10, as means over each group. For the surface's own atoms, two numbers are the values before and after the modification. Bonds are judged by distance. A back bond joins two of the starting surface's atoms, other than H and terminal groups, and counts as broken once it's 25% longer or another atom has gone into it. ICOHP (more negative for a stronger covalent bond, and not a bond energy) and the bond order ICOBI come from our DFT code's own, still provisional projection, and compare only between bonds of the same elements. Bader's charges are left out where their basins are in doubt. Löwdin's depend on the projection, and show only trends.", "added_atoms": [{"atoms": "3 Br, bonded to 1 Si", "height_over_those_Å": 1.89, "Bader_charge_e": -0.72, "Löwdin_charge_e": -0.16, "Br–Si": {"length_Å": 2.195, "ICOHP_eV": -7.17, "ICOBI": 0.94}}], "lowest_and_highest_added_atom_over_the_starting_top_Å": [1.27, 1.54], "mean_distance_to_the_nearest_like_added_atom_Å": {"Br": 5.07}, "the_surface's_atoms": [{"atoms": "3 Si, bonded to 1 Br of the added atoms", "rise_Å": 0.36, "Bader_charge_e": [3.07, 3.1], "change_of_Löwdin_charge_e": -0.12, "back_bonds_an_atom": {"before": 3.7, "kept": 2.7, "broken": 0.7, "lost_in_the_exchange": 0.3, "new": {"N": 0.3}}, "kept_back_bonds": {"to": "N", "length_Å": [1.768, 1.735], "ICOHP_eV": [-7.76, -7.76], "ICOBI": [0.817, 0.789]}}], "broken_back_bonds_in_the_cell": 2}, "levels_eV": {"about": "The edges are the highest filled and lowest empty levels on the mesh, from the vacuum over the top face. The whole slab's are often states of its untreated back, so the upper half's take only levels with a third or more of their weight above about the starting slab's middle, and can jump by 1 eV or more as a level crosses that share. They are a thin slab's, which may be surface states, and aren't the bulk's ionisation energy or electron affinity.", "edges": {"r²SCAN+rVV10": {"before": {"whole_slab": [-6.38, -3.11], "upper_half": [-6.38, -3.11]}, "after": {"whole_slab": [-6.51, -3.38], "upper_half": [-6.51, -3.38]}}, "HSE06": {"before": {"whole_slab": [-6.97, -2.82], "upper_half": [-6.97, -2.82]}, "after": {"whole_slab": [-7.1, -3.08], "upper_half": [-7.1, -3.08]}}}, "rise_of_the_vacuum_level_over_the_held_atoms'_potential": {"r²SCAN+rVV10": 0.16, "RPBE": 0.16, "rev-vdW-DF2": 0.12, "HSE06": 0.17}}, "other_structures": {"others_that_r²SCAN+rVV10_relaxed_to_within_0.01_to_0.2_eV_a_cell": 3, "some_with_other_sites_or_bonds (which needn't be the next lowest)": [{"r²SCAN+rVV10_energy_above_this_one_eV_a_cell": 0.04, "added_atoms": "3 Br bonded to 1 Si. Broken bonds of the surface's own: 5. New ones: 4."}]}, "structure": {"about": "Relaxed in r²SCAN+rVV10, in Cartesian Å, and without its 60 deepest atoms.", "cell": [[13.158, 0.0, 0.0], [-6.579, 11.395, 0.0], [0.0, 0.0, 27.0]], "added": ["Br 1.99 9.31 11.03", "Br 1.89 1.84 11.00", "Br 7.24 8.45 10.76"], "others": ["N 2.78 4.47 9.46", "N 9.48 0.57 9.46", "Si 1.25 8.71 9.07", "Si 1.07 1.21 9.06", "N -1.58 6.38 9.05", "N 5.88 5.49 9.03", "Si 6.94 9.75 9.01", "N 8.28 3.10 8.98", "N -0.59 1.63 8.98", "N -0.39 9.21 8.92", "N -5.01 10.92 8.92", "N 5.25 10.29 8.91", "Si 11.09 0.46 8.91", "N 1.72 7.04 8.89", "Si 4.35 4.41 8.88", "Si 1.57 5.36 8.87", "Si 8.25 1.42 8.86", "N 5.45 3.04 8.75", "Si -1.51 7.94 8.69", "Si 6.95 4.19 8.61", "N 4.42 0.12 7.82", "N -2.19 3.85 7.73", "N 4.37 7.67 7.71", "Si -1.38 5.40 7.70", "Si 5.29 1.70 7.67", "N 6.98 1.12 7.64", "N 0.36 5.00 7.64", "Si 9.24 3.66 7.59", "Si -3.93 11.30 7.58", "N 1.99 1.52 7.58", "N 2.04 9.09 7.56", "Si -1.18 10.09 7.56", "Si 5.37 6.27 7.54", "Si 5.07 9.23 7.54", "Si -1.20 2.40 7.53", "N 6.77 8.89 7.52", "N 8.18 5.01 7.52", "Si 2.68 7.47 7.49", "N -2.33 8.75 7.46", "N 10.87 1.12 7.33", "N 4.20 5.05 7.29", "N -1.89 6.21 6.16", "N 4.71 2.42 6.15", "N -4.38 10.40 6.14", "N 8.77 7.55 6.13", "Si 7.76 8.96 6.13", "Si 8.02 5.99 6.12", "N -0.22 10.01 6.12", "N 8.78 2.76 6.11", "Si 1.51 2.24 6.11", "Si 1.51 9.82 6.11", "N -0.21 2.45 6.10", "N 6.34 6.29 6.10", "N 2.12 6.62 6.09", "Si -2.69 7.77 6.09", "Si 1.18 5.15 6.08", "N 4.59 10.01 6.08", "Si 7.78 1.35 6.07", "Si 3.91 3.99 6.05", "Si 10.46 0.19 6.03", "N 2.21 3.79 6.02", "N 2.19 11.37 6.01"]}, "run_times": ["r²SCAN+rVV10 relaxation of the starting surface in our DFT code, with other functionals' single points, 2 runs (123 atoms): 472 to 1,099 s each on 16 vCPUs (AMD EPYC, Intel Xeon).", "r²SCAN+rVV10 relaxations of a gas in our DFT code, with other functionals' single points, 4 runs (2 to 4 atoms): 56 to 321 s each on 8 vCPUs (AMD EPYC).", "relaxations with the treatment undone, on the learned potential PET-MAD-S (1.6): 154 s on 16 vCPUs (AMD EPYC).", "HSE06 single points in our DFT code, from r²SCAN+rVV10's states, 2 runs (123 to 125 atoms): 32 s each on one H100.", "basin hopping on the learned potentials PET-MAD-XS and PET-MAD-S (1.6), 4 runs (125 atoms): 1,068 to 1,836 s each on 16 vCPUs (AMD EPYC, Intel Xeon).", "r²SCAN+rVV10 relaxations of a coverage's candidates in our DFT code, with other functionals' single points, 2 runs (125 atoms): 622 to 2,891 s each on 16 vCPUs (AMD EPYC, Intel Xeon).", "relaxations with a learned potential, and not DFT, 2 runs (125 atoms): 1 to 2 s each on one shared H100.", "a look for atoms to remove, on the learned potential PET-MAD-S (1.6): 1 s on 16 vCPUs (AMD EPYC)."]}